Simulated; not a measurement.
{"material": "amorphous Co₈₄Ta₁₀W₆", "nominal_atomic_percent": {"Co": 84.0, "Ta": 10.0, "W": 6.0}, "how_its_cells_were_made": "The learned potential PET-OMat-S 1.0 cooled 4 melts of about 100 atoms (starting temperature 1800 to 2200 K) at 14 to 51 K/ps, with its pressure corrected to DFT's, to 45% of their starting temperature, and then to 300 K in a few ps. VASP, in r²SCAN at one k-point, with collinear spin from a ferromagnetic start, then relaxed each glass's atoms and volume at 0 K. So fast a quench leaves more disorder than a real glass has, and the composition may really crystallise or unmix.", "cell": "Number 2 of 3. One cell's values scatter about the glass's.", "atoms_in_the_cell": {"Co": 84, "Ta": 10, "W": 6}, "structure": {"method": "A learned potential's quench, relaxed in r²SCAN by VASP.", "cubic_cell_side_angstrom": 10.596, "positions_angstrom": {"Co": [[9.25, 10.47, 2.92], [8.39, 2.17, 3.16], [1.37, 3.42, 8.33], [3.12, 5.34, 0.49], [0.61, 3.7, 5.74], [0.17, 2.82, 0.24], [7.58, 0.61, 4.74], [5.27, 0.17, 4.59], [5.55, 8.54, 5.6], [3.97, 2.39, 4.19], [1.64, 2.25, 3.97], [10.43, 10.33, 8.64], [5.64, 9.48, 1.04], [2.42, 3.11, 10.5], [10.47, 8.31, 10.37], [2.81, 6.88, 9.19], [3.36, 9.4, 5.27], [3.1, 1.07, 5.82], [7.96, 9.58, 0.59], [7.7, 3.31, 7.7], [3.08, 0.18, 3.37], [3.52, 3.5, 2.16], [6.89, 10.13, 6.93], [0.85, 8.09, 8.13], [4.43, 7.38, 0.87], [8.44, 9.16, 5.36], [2.15, 10.1, 7.74], [3.0, 6.17, 2.69], [5.43, 3.78, 8.2], [8.48, 1.39, 0.96], [0.59, 6.96, 2.18], [8.95, 3.61, 1.38], [3.24, 4.57, 8.81], [5.2, 5.39, 1.77], [9.69, 2.12, 9.01], [6.02, 1.53, 8.54], [9.95, 7.53, 6.2], [6.29, 6.71, 4.23], [1.1, 10.54, 4.46], [6.74, 0.51, 2.52], [1.43, 1.29, 9.4], [9.92, 4.03, 7.69], [4.55, 5.95, 7.44], [3.47, 2.04, 8.09], [8.1, 0.49, 9.31], [4.77, 4.6, 3.87], [5.68, 1.98, 6.27], [1.77, 9.67, 10.11], [0.73, 6.23, 4.42], [6.42, 3.01, 1.76], [10.59, 1.75, 2.37], [7.27, 8.99, 3.31], [10.43, 8.6, 4.02], [7.04, 7.2, 1.83], [8.64, 6.93, 10.42], [2.32, 4.48, 4.3], [10.0, 3.92, 3.73], [10.3, 0.23, 0.33], [10.49, 9.83, 6.36], [5.08, 5.86, 9.76], [6.18, 9.82, 9.31], [3.38, 8.01, 7.26], [4.57, 1.29, 2.04], [4.04, 8.8, 9.57], [9.3, 8.29, 1.9], [8.15, 3.02, 5.35], [10.0, 1.54, 4.77], [9.06, 4.54, 9.79], [7.4, 7.22, 6.32], [6.28, 1.06, 0.29], [7.39, 2.94, 9.99], [1.52, 8.21, 5.76], [3.26, 9.6, 1.38], [9.63, 6.4, 8.21], [9.3, 5.81, 1.71], [0.88, 9.68, 2.01], [6.47, 7.69, 10.17], [2.04, 1.24, 1.35], [2.11, 7.65, 0.72], [8.8, 6.91, 3.84], [6.19, 2.5, 4.02], [5.76, 7.92, 7.92], [7.09, 5.14, 0.46], [2.2, 8.29, 3.43]], "Ta": [[1.5, 5.78, 6.97], [8.73, 1.1, 6.94], [1.13, 4.34, 1.99], [3.75, 6.55, 5.13], [4.77, 8.45, 3.14], [8.48, 8.67, 8.37], [0.71, 5.62, 9.95], [9.03, 5.3, 5.81], [3.92, 0.64, 10.1], [7.46, 4.74, 3.26]], "W": [[0.96, 1.53, 6.83], [3.59, 3.81, 6.33], [6.25, 4.67, 5.95], [4.85, 3.37, 10.54], [4.57, 10.32, 7.35], [7.19, 5.75, 8.37]]}}, "density": {"method": "The volume that VASP's r²SCAN gave after the learned potential's quench.", "known_error": "Against 31 measured amorphous metals it was 3% high on average, and its root-mean-square error in a change was 9%.", "g_per_cm3": 11.0}}